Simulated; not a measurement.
{"formula": "CuGaSe2", "space_group": "I-42d", "property": "point defect", "of": {"defect": "Mg on Cu's site"}, "method": {"name": "r²SCAN supercell at one k-point, searched from several starting structures in PBEsol, corrected for its size, and set against HSE06's band edges, with the energies of the states that are stable or nearly so from a larger supercell of 128 atoms", "program": "VASP 6.6.1, with our DFT code for the band edges and the permittivity, and pydefect 0.10.1 for the correction", "known_error": "Twenty donors' levels were 0.15 eV from measured ones on average, but the seven deeper than 0.1 eV were 0.4 off and the worst 1.4; formation energies were 0.5 eV off for Schottky and Frenkel pairs, nearly all in halides, and a like calculation of neutral oxygen vacancies was 0.8 eV off; those tests had no larger supercell."}, "notes": ["Charges from +1 to −1 were calculated, in a supercell of 48 atoms whose images lie 10.5 Å apart. There, at one mean-value k-point, away from Γ, VASP relaxed seven defect structures with PBEsol, and then, with r²SCAN, the best at each charge that the defect held. A relaxation stops, often at its first step in the second functional, once it is predicted to gain under 4 meV more in the first or 8 meV in the second, and that gain is counted. One that runs out of steps may have up to 50 meV left. The size correction (after Kumagai and Oba) uses a static permittivity of 11.7 to 12.5 by axis.", "A DX centre isn't ruled out, since the search has missed that deep state of charge −1 in other such donors. Only the nearest neighbours are listed, so longer bonds may be left out.", "The remaining notes are on the crystal's structure and ground state.", "r²SCAN puts Cu's and Ag's filled d levels too high, so such a compound's gap is typically 0.6 to 1.1 eV too narrow, and can close."], "structure": {"cell": {"a": 5.608, "c": 11.099}, "sites": [["Cu", "4a", 0, 0, 0], ["Ga", "4b", 0, 0, 0.5], ["Se", "8d", 0.2464, 0.25, 0.125]], "relaxed_in": "r²SCAN", "starting_structure": "a measured one from the Crystallography Open Database"}, "values": {"host_band_gap_eV": 1.35, "stable_charges": [1, 0], "further_charges_may_be_stable": true, "transition_levels": [{"charges": "+1/0", "above_valence_band_eV": 1.34, "below_conduction_band_eV": 0.01, "kind": "shallow donor"}], "formation_energy_with_fermi_level_at_valence_band_top_eV": {"+1": -0.27, "0": 1.07}, "formation_energy_with_fermi_level_in_mid_gap_eV": 0.41, "growth_for_these_energies": {"favours_the_defect": "most", "chemical_potentials_from_elements_at_0_K_eV": {"Mg": -2.03, "Cu": 0.0}, "in_equilibrium_with": ["solid GaSe from the Materials Project", "solid MgSe from the Materials Project"]}}, "ground_state": {"method": "r²SCAN", "program": "our DFT code", "energy_above_hull_meV_per_atom": 0, "magnetic_order": "none"}, "notes_on_the_results": {"notes": ["Aligned by the mean electrostatic potential, HSE06's valence-band top lies 0.58 eV below r²SCAN's, and its conduction-band bottom 0.21 eV above r²SCAN's, whose gap is 0.56 eV with the supercell's settings. Unless it is said below, a deep level stays put while those edges move, so its depth changes by that edge's shift.", "With r²SCAN, VASP also relaxed the states that are stable or nearly so in a larger supercell, of 128 atoms whose images lie 15.8 Å apart, and corrected them likewise. That changed their energies by +0.01 eV at +1. The results include those changes, while the structures and any other state's energy are the first cell's. Counting from the valence-band top, the first cell alone gave (+1/0) shallow, about 0.01 eV from the conduction-band bottom by a hydrogen-like model.", "The level (+1/0) is shallow: no deeper state of its electron was found by a search that began in PBEsol, and a hydrogen-like model with a calculated band mass of 0.1 free-electron masses binds it by roughly 0.01 eV.", "At a charge of +1, it has 4 Se at 2.53 Å, where Cu had 4 Se at 2.41 Å.", "With the Fermi level less than 0.27 eV above the valence-band top its energy is below zero, so it would form until it had pushed the Fermi level back."]}, "run_times": {"this_property": ["Our DFT code, r²SCAN single point (8 atoms, 75 k-points): 12 s on 4 vCPUs (Intel Xeon).", "Our DFT code, HSE06 single point with band energies (8 atoms, 5×5×5 k-mesh, bands at 1 k-point): 2.5 min on 16 vCPUs (Intel Xeon).", "Our DFT code, r²SCAN single point with band energies (8 atoms, 5×5×5 k-mesh, bands at 4 k-points): 17 s on 4 vCPUs (Intel Xeon).", "Our DFT code, r²SCAN DFPT Γ-point phonons, permittivity and Born charges with their ground state (8 atoms, 245 k-points, 245-point k-mesh for the density and further k-points of its own for the field's response): 2.4 min on 16 vCPUs (Intel Xeon).", "pydefect, finite-size charge corrections, 8 runs: 2 to 3 s each on 4 vCPUs (AMD EPYC), summing to 20 s.", "Its runs, timed or not, include those on the perfect crystal, and any on an element, but not those behind its hull of competing phases."]}}